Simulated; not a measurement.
{"formula": "AlAsS4", "space_group": "I222", "property": "Pockels effect", "method": {"name": "r²SCAN perturbation theory for χ⁽²⁾, the Raman tensors and the Born charges, and r²SCAN+rVV10 finite displacements for the vibrations at Γ, in a clamped cell at 0 K and at low optical frequency", "program": "The DFT code, with our own scripts for combining those by Veithen, Gonze and Ghosez's formula", "known_error": "In our tests on ten bulk crystals with gaps over 1.5 eV in r²SCAN, a main entry was typically 16% from the measured one and 0.6 to 1.3 times it, but three or four times off against films of AlN and GaN, and other entries were rougher."}, "notes": ["r is in Voigt's notation, with x, y and z along a, b and c. Symmetry gives the entries that aren't listed, and all change sign in the inverted crystal.", "Each largest value is over all polarisations of the light and directions of the field. The field's sense, which isn't given, is the one that makes r positive, and its parts' signs follow that.", "A field E changes the refractive index n by −n³rE/2.", "The remaining notes are on the crystal's structure and ground state.", "The gap in r²SCAN+rVV10 is typically 20 to 30% too narrow, by our tests."], "caution": "The crystal's structure or ground state is in some doubt; see the notes after the results.", "values": {"largest_r_pm_per_V": 3.05, "largest_n3r_pm_per_V": 26.1, "largest_n3r_over_the_permittivity_along_the_field_pm_per_V": 5.76, "of_the_largest_r": {"light_polarised": "at θ = 50° from z and φ = 57° from x", "field": "at θ = 66° from z and φ = 28° from x", "electrons_part_pm_per_V": 2.85, "ions_part_pm_per_V": 0.2, "clamped_permittivity_along_the_field": 6.75, "vibrations_that_give_most": [{"frequency_cm-1": 382, "part_pm_per_V": -1.02, "kinetic_energy": "52% on S, 29% on Al and 19% on As"}, {"frequency_cm-1": 282, "part_pm_per_V": 0.56, "kinetic_energy": "54% on S and 36% on As"}, {"frequency_cm-1": 505, "part_pm_per_V": 0.55, "kinetic_energy": "49% on Al, 39% on S and 12% on As"}]}, "of_the_largest_n3r": {"light_polarised": "at θ = 55° from z and φ = 36° from x", "field": "at θ = 59° from z and φ = 48° from x", "refractive_index": 2.085, "r_pm_per_V": 2.88, "electrons_part_pm_per_V": 2.61, "ions_part_pm_per_V": 0.27, "vibrations_that_give_most": [{"frequency_cm-1": 382, "part_pm_per_V": -0.48, "kinetic_energy": "52% on S, 29% on Al and 19% on As"}, {"frequency_cm-1": 162, "part_pm_per_V": 0.32, "kinetic_energy": "82% on S and 18% on As"}]}, "of_the_largest_n3r_over_the_permittivity": {"light_polarised": "at θ = 50° from z and φ = 0° from x", "field": "along b", "refractive_index": 2.151, "r_pm_per_V": 2.38, "electrons_part_pm_per_V": 1.99, "ions_part_pm_per_V": 0.39, "clamped_permittivity_along_the_field": 4.11, "vibrations_that_give_most": [{"frequency_cm-1": 162, "part_pm_per_V": 0.65, "kinetic_energy": "82% on S and 18% on As"}, {"frequency_cm-1": 124, "part_pm_per_V": -0.18, "kinetic_energy": "49% on S, 33% on Al and 18% on As"}]}, "r_pm_per_V": {"r41": -2.99, "r52": -2.42, "r63": -2.32}, "electrons_parts_pm_per_V": {"r41": -2.86, "r52": -2.03, "r63": -2.22}, "ions_parts_pm_per_V": {"r41": -0.13, "r52": -0.39, "r63": -0.1}, "refractive_indices_for_light_polarised": {"along a": 2.272, "along b": 1.915, "along c": 2.005}}, "structure": {"cell": {"a": 5.825, "b": 5.914, "c": 8.911}, "sites": [["Al", "2a", 0, 0, 0], ["As", "2b", 0.5, 0, 0], ["S", "8k", 0.2383, 0.2923, 0.3714]], "relaxed_in": "r²SCAN+rVV10", "starting_structure": "a guess, made by putting other elements into another crystal's structure, and relaxing or resizing it with learned potentials"}, "ground_state": {"method": "r²SCAN+rVV10", "program": "dft", "energy_above_hull_meV_per_atom": 101, "magnetic_order": "none"}, "notes_on_the_results": {"notes": ["The electrons' response keeps r²SCAN's own gap, which is about 2.1 eV on its k-mesh, though a mesh can miss the band edges. The cell is clamped, as above its acoustic resonances, so the part that a piezoelectric strain adds is left out.", "The remaining notes are on the crystal's structure and ground state.", "Another structure of this formula, one built by analogy with a form of AlPS₄, in space group P-42c, lies 14 meV per atom below the crystal."]}, "run_times": {"this_property": ["r²SCAN DFPT Raman tensors and χ⁽²⁾ with their ground state (6 atoms, 4×4×4 k-mesh, further k-points of its own for the field's response): 48 s on 16 vCPUs (Intel Xeon).", "r²SCAN+rVV10 finite-difference Γ-point phonons with their ground state (6 atoms, 5×5×5 k-mesh): 52 s on 16 vCPUs (Intel Xeon).", "r²SCAN DFPT permittivity and Born charges with their ground state (6 atoms, 5×5×5 k-mesh, further k-points of its own for the field's response): 11 s on 16 vCPUs (Intel Xeon).", "Together these used 30 vCPU-minutes."]}}